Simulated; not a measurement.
{"formula": "SrLaMg", "space_group": "I4mm", "property": "plasma frequency and Fermi velocity", "method": {"name": "r²SCAN", "program": "The DFT code and BoltzTraP2 26.3.1", "known_error": "In our tests on 28 metals, its plasma frequencies missed the measured ones by 13% in the median and were mostly too high, most of all in the magnets Fe and FeSn, at 1.7 and 2.6 times the measured."}, "notes": ["BoltzTraP2 interpolated the bands from 243 irreducible k-points. The sums over the Fermi surface are at 300 K, without spin–orbit coupling. The plasma frequency is Drude's, unscreened. All electrons are taken to have one mean free path λ, which isn't calculated. Correlations that make electrons heavier are left out.", "These are the figures of the magnetic order that is given, and can change much with that order."], "caution": "The crystal's structure or ground state is in some doubt; see the notes after the results.", "structure": {"cell": {"a": 3.982, "c": 14.592}, "sites": [["Sr", "2a", 0, 0, 0], ["La", "2a", 0, 0, 0.2874], ["Mg", "2a", 0, 0, 0.6545]], "relaxed_in": "r²SCAN", "starting_structure": "a calculated one from the Alexandria database"}, "values": {"plasma_frequency_eV": 1.85, "rms_fermi_velocity_1e5_m_per_s": 2.41, "resistivity_times_mean_free_path_1e-16_ohm_m2": 37.2, "lowest_plasma_frequency_eV": 0.57, "highest_plasma_frequency_eV": 2.23, "resistivity_times_mean_free_path_along_best_axis_1e-16_ohm_m2": 25.8, "resistivity_times_mean_free_path_along_worst_axis_1e-16_ohm_m2": 324}, "ground_state": {"method": "r²SCAN", "program": "dft", "energy_above_hull_meV_per_atom": 92, "magnetic_order": "antiferromagnetic"}, "notes_on_the_results": {"notes": ["The plasma frequency is 2.23 eV in the ab plane and 0.57 along c, with a root mean square of 1.85. On their own k-mesh, these sums have 0.87 states per eV and atom at the Fermi level.", "The resistivity times λ is 25.8 × 10⁻¹⁶ Ω m² in the ab plane and 324 along c, with a harmonic mean of 37.2.", "The remaining notes are on the crystal's structure and ground state.", "DFT often gives a metal weak moments that the real one lacks, so this one's may not be real."]}, "run_times": {"this_property": ["r²SCAN single point with band energies, 5 runs (6 atoms, 864 k-points, spin-polarised): from 20 s (bands at 98 k-points) to 42 s (bands at 320 k-points) on 16 vCPUs, summing to 2.5 min.", "BoltzTraP2, band interpolation and Boltzmann transport, 3 runs (6 atoms, 12 bands): from 2 s (45 irreducible k-points) to 4 s (243 irreducible k-points) on 4 vCPUs (AMD EPYC), summing to 10 s.", "Together these used 41 vCPU-minutes."]}}